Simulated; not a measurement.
{"formula": "La4InSbS9", "space_group": "P4_12_12", "property": "a calculation that gave no result", "of": "the band gap in the modified Becke–Johnson potential, a semilocal stand-in for a hybrid", "method": {"name": "the mBJ potential, starting from the crystal as relaxed in r²SCAN", "program": "VASP 6.6.1", "in_general": "Tran and Blaha's potential (2009) is made for gaps. It is self-consistent on the ground state's structure and magnetic order, without spin–orbit coupling. In our tests against measured gaps, it erred by 0.2 eV without bias for 29 common s–p semiconductors, where r²SCAN was 0.55 too low. mBJ averaged 0.7 too low for wide-gap insulators, 0.4 for empty d shells and 1.3 for copper(I). Open d shells can be far off. VASP gives the potential and its levels, and our own scripts find the band edges."}, "notes": ["Its times may leave out other runs that it had begun."], "structure": {"cell": {"a": 10.36, "c": 28.413}, "sites": [["La", "8b", 0.0007, 0.2333, 0.1991], ["La", "8b", 0.0101, 0.351, 0.0517], ["La", "8b", 0.0566, 0.7279, 0.9072], ["La", "8b", 0.06, 0.2748, 0.9105], ["In", "8b", 0.0122, 0.7966, 0.0468], ["Sb", "8b", 0.0085, 0.1346, 0.6935], ["S", "4a", 0.1813, 0.1813, 0], ["S", "4a", 0.8095, 0.8095, 0], ["S", "8b", 0.0033, 0.6049, 0.0981], ["S", "8b", 0.0001, 0.4967, 0.717], ["S", "8b", 0.0049, 0.983, 0.103], ["S", "8b", 0.0108, 0.1727, 0.7877], ["S", "8b", 0.0194, 0.8134, 0.8001], ["S", "8b", 0.1744, 0.7017, 0.626], ["S", "8b", 0.1869, 0.2991, 0.1273], ["S", "8b", 0.1941, 0.7982, 0.5049]], "relaxed_in": "r²SCAN", "starting_structure": "a measured one from the Crystallography Open Database"}, "notes_on_the_results": {"notes": ["It was stopped before it finished."]}, "run_times": {"this_calculation": ["VASP, mBJ ground state and band-edge search, unfinished (120 atoms, 9 k-points): 20 h on 60 vCPUs (AMD EPYC)."]}}